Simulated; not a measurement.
{"formula": "Na2MnGeO4", "space_group": "Pc", "property": "Bader charges", "method": {"name": "r²SCAN+U (U = 1.7 eV on Mn), with Bader's analysis of the density", "program": "our DFT code", "known_error": "In our tests on over 100 crystals, our DFT code's and VASP's mean charges of an element differed by 0.01 e in the median, and by about 0.3 e at most, in perchlorates, where our DFT code's match a calculation with all the electrons."}, "notes": ["A Bader charge is not an oxidation state: in a salt it's usually smaller, and in an alloy it also counts how the atoms share the space.", "Our own script averages the atoms' charges, and gives any maximum of the density on a bond between two like atoms of a non-metal or metalloid to those atoms.", "The remaining notes are on the crystal's structure and ground state.", "In our tests on oxides of divalent Mn or Ni, the gap in r²SCAN with a U was mostly too narrow, by up to 1.8 eV.", "r²SCAN+U can choose the wrong magnetic order, or give one to a crystal that really has none."], "structure": {"cell": {"a": 5.41, "b": 5.768, "c": 8.92, "beta": 127.16}, "sites": [["Na", "2a", 0, 0.1676, 0], ["Na", "2a", 0.2529, 0.3226, 0.7555], ["Mn", "2a", 0.7383, 0.32, 0.2478], ["Ge", "2a", 0.4872, 0.1813, 0.5021], ["O", "2a", 0.1435, 0.1995, 0.4823], ["O", "2a", 0.4131, 0.3004, 0.2967], ["O", "2a", 0.5941, 0.1125, 0.0217], ["O", "2a", 0.7799, 0.336, 0.7054]], "relaxed_in": "r²SCAN+U (U = 1.7 eV on Mn)", "starting_structure": "a calculated one from the Open Quantum Materials Database"}, "values": {"mean_charges_e": {"Na": 0.87, "Mn": 1.47, "Ge": 2.41, "O": -1.41}, "mean_basin_volumes_Å3": {"Na": 8.9, "Mn": 13.0, "Ge": 8.2, "O": 18.0}}, "ground_state": {"method": "r²SCAN+U", "program": "our DFT code", "energy_above_hull_meV_per_atom": 0, "magnetic_order": "antiferromagnetic"}, "run_times": {"this_property": ["Our DFT code, r²SCAN+U single point with Bader charges (32 atoms, 96 k-points, spin-polarised): 1.9 min on 16 vCPUs (AMD EPYC)."]}}